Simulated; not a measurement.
{"material": "amorphous SiO₂/largely crystalline HfO₂ with an oxide layer of 75% Be and 25% Ce", "family": "dipole layers between amorphous silica and largely crystalline hafnia", "design": {"dopant": "Be", "codopant": "Ce", "share": 25}, "added_cations_1e14_per_cm2": {"Be": 5.44, "Ce": 1.81}, "method": "Learned potentials made this structure. NEP89 quenched the two films, and PET-MAD relaxed them, and then, with every mass set to 25 u, melted the middle of the stack at 5000 K, held it at 3200 K for 4.5 ps, cooled it to 1400 K in 9 ps and then to 100 K, and relaxed it. r²SCAN at 500 eV (PAW, Γ point, dipole correction) then relaxed it for up to 12 steps, towards 0.12 eV/Å. Atoms tagged 0 stayed where the potentials put them, and those tagged 2 moved as one body. The undoped stacks' and crystalline oxides' values were calculated beforehand in the DFT code, with the same PAW files. A threshold shift is the vacuum step of a blank, which is the same stack with a layer of HfO₂, less this stack's.", "check_against_measurements": "This method missed its check: for six elements, differences between mean shifts were 0.32 V off, where 0.25 was allowed and predicting no change gives 0.44. That supports a large change's direction, and not its size. The other quantities are unchecked. No measured shift was compared for Be. No measured shift was compared for Ce.", "limits": "There is no silicon channel, gate metal or fixed charge, and the layer was put at the interface by hand. The potentials have no explicit long-range electrostatics. PET-MAD's energies favour large dipoles more than r²SCAN's do, so it probably exaggerates differences between layers. The slab's free faces can set its gap. The melt's height is fixed by an assumed volume for each oxide, which the added thickness mostly repeats.", "note": "This is one small glass. Its step scatters from glass to glass by 0.6 to 1.2 V, depending on the layer, so only the mean of many is a prediction. A state's shares are as the DFT code divides it among the atoms, and another division would give other shares.", "zero_of_the_shifts": "The blank only adds HfO₂ to HfO₂, which should shift nothing, yet its vacuum step lies 0.26 ± 0.05 V from that of the stack with no layer, for an unknown cause. So the zero of these shifts is unsure by about that much, and those from the blank were mostly more negative than the measured ones. This layer's mean shift is negative from the blank and positive from the stack with no layer, so the calculation doesn't show which way it moves a threshold.", "threshold_shift_of_all_cells_V": {"mean": -0.1, "standard_error": 0.067, "cells": 124, "mean_from_the_stack_with_no_layer": 0.153}, "r2SCAN": {"vacuum_step_hafnia_less_silica_eV": -1.341, "slab_gap_eV": 0.23, "highest_filled_state_shares": {"Si": 0.0, "O": 0.91, "Hf": 0.01, "Be": 0.06, "Ce": 0.01}, "lowest_empty_state_shares": {"Si": 0.0, "O": 0.04, "Hf": 0.0, "Be": 0.0, "Ce": 0.95}, "threshold_shift_V": -0.199, "largest_force_left_eV_per_angstrom": 0.049, "dopants": {"Be": {"effective_coordination_number": 3.25, "oxygen_bond_angstrom": 1.586, "share_of_its_oxygens_on_Si": 0.47, "share_of_its_oxygens_on_Hf": 0.53}, "Ce": {"effective_coordination_number": 5.16, "oxygen_bond_angstrom": 2.282, "share_of_its_oxygens_on_Si": 0.45, "share_of_its_oxygens_on_Hf": 0.55}}, "Si_O_Si_bridges": 42, "oxygens_on_one_Si": 12, "O_O_bonds": 0}, "structure_from_the_learned_potentials": {"cell_angstrom": [10.5, 10.5, 29.0], "elements": "Si O Si O O O O Si Si Si O Si Si O O O O O Si O O O Si Si O O Si O O Si Si O Si O O O O O Si O O Si O O O O O Si Si O O O O Si Si O O O O O O Si Si O O O O Si O Si O O O Hf Hf O Hf Hf O Hf Hf O O O O O O O O O Hf Hf Hf O O O O O O O Hf Hf Hf Hf O O O O Hf O O O Hf O O Hf O O O O O Hf O O O O O Hf O O O O Hf O Hf Hf Hf Hf O O O O O Hf O O Be O Be O O O O Be O Be Be O O Be Ce Ce", "tags": "111110010000110110011101010101100001001110000101001011000001110010111011222111211211211111222111121211121212111112122212112122121112111112111221111111111111111111", "positions_angstrom": [[6.482, 6.849, 10.023], [7.81, 0.866, 16.467], [1.13, 8.881, 13.363], [3.815, 0.366, 14.053], [7.041, 0.669, 9.761], [4.228, 0.771, 6.361], [3.615, 0.023, 8.716], [0.111, 5.249, 10.058], [8.544, 1.323, 6.477], [1.654, 8.799, 6.981], [7.317, 7.693, 6.458], [6.32, 3.353, 6.513], [6.25, 8.691, 12.259], [7.014, 3.188, 10.365], [10.498, 6.438, 8.902], [6.982, 5.735, 11.147], [0.431, 6.104, 11.35], [3.289, 8.769, 6.812], [4.272, 9.977, 7.33], [6.709, 8.316, 10.698], [1.671, 2.168, 14.219], [8.95, 8.565, 15.235], [1.027, 1.058, 6.192], [6.216, 2.072, 9.527], [3.034, 5.487, 8.378], [4.703, 1.936, 10.145], [7.544, 6.204, 7.101], [7.462, 7.961, 13.133], [8.376, 9.32, 8.341], [5.208, 0.913, 13.474], [7.834, 4.272, 11.189], [3.107, 3.1, 7.487], [0.102, 6.146, 7.322], [7.594, 2.522, 5.928], [7.888, 10.376, 6.061], [9.222, 4.466, 10.401], [9.104, 5.886, 6.794], [1.35, 9.315, 8.523], [4.082, 2.875, 11.349], [9.645, 0.105, 10.427], [2.152, 7.718, 12.877], [2.081, 4.222, 8.022], [1.308, 1.248, 7.798], [0.946, 4.78, 7.015], [2.177, 1.953, 5.414], [6.025, 9.241, 15.377], [8.712, 1.345, 8.121], [1.223, 2.916, 12.87], [7.343, 9.203, 7.061], [6.665, 4.953, 6.52], [6.186, 1.342, 14.7], [1.139, 9.95, 5.934], [0.117, 2.051, 11.997], [3.757, 5.674, 9.887], [8.544, 0.18, 9.245], [5.803, 9.532, 7.453], [6.145, 2.661, 7.991], [0.892, 7.412, 6.673], [7.179, 6.339, 8.68], [0.403, 6.368, 19.263], [1.194, 4.117, 9.448], [0.421, 0.646, 11.314], [2.012, 0.276, 8.909], [4.918, 3.121, 5.676], [1.454, 9.329, 14.903], [10.025, 1.533, 5.832], [1.688, 0.848, 10.327], [8.92, 7.719, 13.883], [4.949, 6.708, 9.6], [3.613, 2.255, 6.187], [4.362, 4.352, 10.651], [9.224, 1.377, 14.435], [2.022, 9.646, 21.737], [9.028, 7.974, 22.867], [0.289, 5.538, 21.259], [6.932, 5.862, 19.228], [9.063, 2.646, 20.693], [3.041, 5.932, 15.578], [9.037, 4.548, 21.764], [3.5, 3.522, 17.836], [9.417, 10.373, 15.828], [7.279, 6.729, 22.995], [9.152, 1.791, 18.778], [5.735, 0.203, 17.536], [5.526, 1.582, 22.442], [1.805, 4.487, 17.445], [2.119, 1.796, 18.78], [1.763, 7.367, 17.166], [9.239, 4.562, 16.51], [3.991, 8.935, 19.092], [3.769, 0.247, 22.274], [7.27, 0.246, 22.286], [5.525, 7.983, 22.861], [3.772, 6.308, 19.332], [3.679, 3.696, 20.083], [3.889, 5.775, 13.758], [2.706, 9.936, 17.067], [3.78, 9.169, 23.577], [7.12, 1.118, 20.391], [9.029, 1.578, 22.457], [2.407, 0.815, 15.396], [3.948, 0.431, 18.362], [5.676, 7.62, 19.035], [3.789, 5.541, 21.257], [3.543, 1.882, 16.679], [2.027, 1.582, 22.439], [9.422, 9.725, 17.787], [2.017, 7.076, 21.06], [7.424, 5.443, 17.228], [3.871, 1.036, 20.45], [0.71, 9.147, 19.357], [3.006, 6.431, 11.108], [1.97, 2.643, 20.697], [5.539, 4.555, 21.754], [7.303, 3.551, 20.261], [0.268, 0.244, 22.284], [5.519, 7.075, 21.055], [3.778, 6.727, 22.998], [0.528, 0.902, 16.536], [0.274, 9.164, 23.586], [7.354, 8.606, 19.347], [7.12, 1.618, 18.234], [7.268, 9.167, 23.586], [5.927, 10.248, 12.504], [2.038, 4.552, 21.756], [0.279, 6.724, 23.004], [5.192, 2.338, 18.715], [7.294, 5.539, 21.257], [0.278, 3.671, 20.223], [8.967, 6.828, 17.601], [6.011, 7.095, 17.098], [5.527, 9.647, 21.725], [0.252, 5.71, 17.147], [10.154, 8.313, 13.033], [0.329, 0.569, 18.528], [9.251, 8.118, 19.084], [5.501, 2.675, 20.735], [2.025, 7.978, 22.866], [0.984, 5.909, 15.212], [9.086, 6.132, 13.986], [0.318, 1.174, 20.534], [9.031, 7.071, 21.059], [9.022, 9.642, 21.74], [2.235, 7.754, 19.112], [7.126, 3.365, 17.243], [4.969, 2.342, 12.628], [3.625, 6.979, 12.657], [1.099, 10.18, 12.412], [1.665, 6.777, 11.691], [6.796, 5.047, 15.271], [4.29, 4.762, 16.56], [3.773, 7.766, 15.77], [5.048, 7.652, 12.584], [6.285, 0.108, 15.917], [0.47, 4.246, 13.26], [5.33, 8.123, 16.026], [10.498, 5.412, 14.066], [2.554, 2.982, 11.872], [7.663, 3.984, 12.782], [2.456, 8.583, 16.26], [8.015, 2.842, 15.056], [6.232, 5.694, 13.48]]}, "structure_after_r2SCAN": {"cell_angstrom": [10.5, 10.5, 29.0], "elements": "Si O Si O O O O Si Si Si O Si Si O O O O O Si O O O Si Si O O Si O O Si Si O Si O O O O O Si O O Si O O O O O Si Si O O O O Si Si O O O O O O Si Si O O O O Si O Si O O O Hf Hf O Hf Hf O Hf Hf O O O O O O O O O Hf Hf Hf O O O O O O O Hf Hf Hf Hf O O O O Hf O O O Hf O O Hf O O O O O Hf O O O O O Hf O O O O Hf O Hf Hf Hf Hf O O O O O Hf O O Be O Be O O O O Be O Be Be O O Be Ce Ce", "tags": "111110010000110110011101010101100001001110000101001011000001110010111011222111211211211111222111121211121212111112122212112122121112111112111221111111111111111111", "positions_angstrom": [[6.468, 6.894, 9.987], [7.744, 0.899, 16.38], [1.099, 8.882, 13.322], [3.731, 0.362, 13.97], [7.044, 0.694, 9.768], [4.228, 0.771, 6.361], [3.615, 0.023, 8.716], [0.103, 5.245, 10.049], [8.544, 1.323, 6.477], [1.654, 8.799, 6.981], [7.317, 7.693, 6.458], [6.32, 3.353, 6.513], [6.217, 8.763, 12.172], [6.98, 3.224, 10.352], [10.498, 6.438, 8.902], [6.968, 5.792, 11.126], [0.444, 6.087, 11.343], [3.289, 8.769, 6.812], [4.272, 9.977, 7.33], [6.692, 8.376, 10.625], [1.618, 2.224, 14.168], [8.93, 8.57, 15.145], [1.027, 1.058, 6.192], [6.2, 2.086, 9.526], [3.034, 5.487, 8.378], [4.674, 1.974, 10.12], [7.544, 6.204, 7.101], [7.434, 8.037, 13.041], [8.376, 9.32, 8.341], [5.129, 0.936, 13.426], [7.8, 4.311, 11.16], [3.107, 3.1, 7.487], [0.102, 6.146, 7.322], [7.594, 2.522, 5.928], [7.888, 10.376, 6.061], [9.195, 4.491, 10.388], [9.104, 5.886, 6.794], [1.35, 9.315, 8.523], [4.04, 2.912, 11.319], [9.643, 0.088, 10.421], [2.15, 7.756, 12.822], [2.081, 4.222, 8.022], [1.308, 1.248, 7.798], [0.946, 4.78, 7.015], [2.177, 1.953, 5.414], [5.997, 9.255, 15.287], [8.712, 1.345, 8.121], [1.162, 2.957, 12.814], [7.343, 9.203, 7.061], [6.665, 4.953, 6.52], [6.086, 1.367, 14.666], [1.139, 9.95, 5.934], [0.084, 2.08, 11.926], [3.759, 5.702, 9.865], [8.544, 0.18, 9.245], [5.803, 9.532, 7.453], [6.145, 2.661, 7.991], [0.892, 7.412, 6.673], [7.179, 6.339, 8.68], [0.326, 6.376, 19.144], [1.178, 4.108, 9.438], [0.409, 0.658, 11.296], [2.012, 0.276, 8.909], [4.918, 3.121, 5.676], [1.398, 9.304, 14.868], [10.025, 1.533, 5.832], [1.698, 0.826, 10.338], [8.885, 7.752, 13.784], [4.938, 6.746, 9.569], [3.613, 2.255, 6.187], [4.358, 4.39, 10.645], [9.131, 1.361, 14.331], [1.945, 9.64, 21.622], [8.951, 7.968, 22.752], [0.212, 5.532, 21.144], [6.838, 5.852, 19.113], [8.991, 2.648, 20.591], [2.977, 5.98, 15.516], [8.961, 4.542, 21.65], [3.426, 3.533, 17.741], [9.332, 10.388, 15.748], [7.202, 6.723, 22.88], [9.086, 1.824, 18.662], [5.668, 0.209, 17.45], [5.449, 1.576, 22.326], [1.726, 4.488, 17.332], [2.042, 1.806, 18.676], [1.714, 7.36, 17.057], [9.166, 4.568, 16.364], [3.926, 8.936, 18.99], [3.692, 0.241, 22.159], [7.193, 0.24, 22.171], [5.449, 7.977, 22.746], [3.696, 6.307, 19.217], [3.601, 3.702, 19.98], [3.918, 5.838, 13.715], [2.618, 9.951, 16.998], [3.704, 9.163, 23.462], [7.044, 1.117, 20.278], [8.952, 1.572, 22.342], [2.33, 0.836, 15.318], [3.878, 0.448, 18.267], [5.604, 7.64, 18.934], [3.712, 5.535, 21.142], [3.477, 1.896, 16.576], [1.951, 1.576, 22.324], [9.334, 9.743, 17.705], [1.94, 7.069, 20.946], [7.35, 5.471, 17.137], [3.793, 1.04, 20.341], [0.648, 9.154, 19.254], [3.004, 6.466, 11.073], [1.892, 2.644, 20.596], [5.462, 4.549, 21.639], [7.227, 3.543, 20.143], [0.191, 0.238, 22.169], [5.442, 7.068, 20.94], [3.701, 6.721, 22.883], [0.446, 0.909, 16.429], [0.197, 9.158, 23.471], [7.292, 8.588, 19.266], [7.052, 1.65, 18.142], [7.191, 9.161, 23.471], [5.88, 10.308, 12.441], [1.961, 4.546, 21.641], [0.202, 6.717, 22.889], [5.117, 2.354, 18.607], [7.217, 5.533, 21.142], [0.203, 3.675, 20.111], [8.898, 6.831, 17.495], [5.956, 7.122, 16.991], [5.451, 9.641, 21.61], [0.18, 5.703, 17.028], [10.146, 8.282, 12.94], [0.259, 0.578, 18.427], [9.189, 8.115, 18.982], [5.424, 2.674, 20.633], [1.948, 7.972, 22.751], [0.913, 5.939, 15.097], [8.966, 6.157, 13.896], [0.235, 1.18, 20.425], [8.954, 7.065, 20.944], [8.945, 9.636, 21.625], [2.169, 7.757, 19.011], [7.07, 3.393, 17.146], [4.903, 2.364, 12.6], [3.618, 7.022, 12.603], [1.042, 10.226, 12.445], [1.661, 6.802, 11.65], [6.698, 5.051, 15.191], [4.209, 4.798, 16.486], [3.723, 7.81, 15.688], [5.029, 7.71, 12.492], [6.221, 0.126, 15.846], [0.338, 4.245, 13.205], [5.274, 8.156, 15.937], [10.395, 5.43, 13.991], [2.508, 3.05, 11.834], [7.583, 4.028, 12.752], [2.383, 8.612, 16.17], [7.945, 2.86, 14.967], [6.234, 5.812, 13.43]]}, "run_times": ["melt and quench of 2 cells with the learned potential PET-MAD, 64 runs (162 atoms): 1,854 to 4,591 s each on 4 vCPUs (AMD EPYC, Intel Xeon).", "r²SCAN relaxation, 128 runs (162 atoms): 320 to 6,192 s each on 16 vCPUs (AMD EPYC, Intel Xeon).", "HSE06 single point, 4 runs (162 atoms): 455 to 1,738 s each on 16 vCPUs (AMD EPYC, Intel Xeon)."]}